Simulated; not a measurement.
{"formula": "Y11In9Ga4", "space_group": "Cmmm", "property": "magnetic ground state among collinear orders", "method": {"name": "r²SCAN", "program": "dft", "known_error": "On metals with no moment on V to Ni or in an f shell in our tests, it told rightly whether a magnet has a net moment or is an antiferromagnet in 4 of 7, gave moments to 7 of 18 that have no magnetic order, and made weak magnets' moments several times too large. Its competing phases and elements may have used any of our builds. Put on one zero, their energies agreed within 0.13 meV per atom in nine of ten, but about one magnetic run in fifty ended in another state."}, "notes": ["The moments are spins alone, and a site's is that within a sphere whose radius is about 0.4 of its atom's shortest bond.", "A label such as Y1 counts that element's sites, in the structure's order.", "r²SCAN can give a metal moments that are too large, or that the real one lacks, and can choose the wrong order."], "caution": "Some of these results are doubtful; see the notes after them.", "structure": {"cell": {"a": 13.489, "b": 20.479, "c": 4.361}, "sites": [["Y", "2a", 0, 0, 0], ["Y", "4g", 0.2999, 0, 0], ["Y", "4i", 0, 0.1726, 0], ["Y", "4i", 0, 0.3693, 0], ["Y", "8p", 0.2426, 0.1681, 0], ["In", "2c", 0.5, 0, 0.5], ["In", "8q", 0.1152, 0.2622, 0.5], ["In", "8q", 0.1342, 0.0763, 0.5], ["Ga", "8q", 0.151, 0.4012, 0.5]], "relaxed_in": "r²SCAN", "starting_structure": "a calculated one from the Alexandria database"}, "values": {"magnetic_order": "antiferromagnetic", "kind_of_order_is_decided_in_this_method": false, "net_moment_μB_per_formula_unit": 0.0, "site_moments_μB": {"Y1": [0.07, -0.07], "Y3": [0.29, -0.29], "Y5": [0.1, -0.1]}, "list_of_orders": [{"order": "the ground state's order (spins opposed in all of the Y3–Y3 pairs at 4.36 Å, none at 7.07 Å and none at 7.45 Å)", "energy_meV_per_magnetic_atom": -9.7}, {"order": "spins opposed in all of the Y3–Y3 pairs at 4.36 Å, all at 7.07 Å and none at 7.45 Å", "energy_meV_per_magnetic_atom": -8.5}, {"order": "spins opposed in all of the Y3–Y3 pairs at 4.36 Å, all at 7.07 Å and all at 7.45 Å", "energy_meV_per_magnetic_atom": -7.8}, {"order": "spins opposed in all of the Y3–Y3 pairs at 4.36 Å, none at 7.07 Å and all at 7.45 Å", "energy_meV_per_magnetic_atom": -6.9}, {"order": "parallel spins", "energy_meV_per_magnetic_atom": 0}]}, "ground_state": {"method": "r²SCAN", "program": "dft", "energy_above_hull_meV_per_atom": 30}, "notes_on_the_results": {"notes": ["By their coarse meshes of k-points, the list's energies can be several meV off.", "The magnetic order is undecided, since the lowest states are too close to rank with confidence. One of them has a net moment of 1.9 μB per formula unit, and the values are for another. Spins are opposed in all of the Y3–Y3 pairs at 4.36 Å. The spins form alternating (001) layers, 4.4 Å apart.", "This is the lowest state found from 13 collinear starts. The list's distances and energies, per magnetic atom, are from rougher runs with fewer k-points, on the structure relaxed from parallel spins. With the full k-points, and relaxed only where that promised a gain, this state lies 3.6 meV per magnetic atom below parallel spins. Relaxing this order promised next to no gain, so its structure is the one to which the parallel start relaxed. The list leaves out further states, from −5.9 up. The atoms that count as magnetic here are 2/11 of the Y."]}}